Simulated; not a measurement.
{"formula": "CrSO4·3H2O", "space_group": "Cc", "property": "band gap and magnetic moments under pressure", "method": {"name": "r²SCAN+U (U = 1 eV on Cr), from cells of slightly less and more volume with the shape and atoms relaxed, at 0 K", "program": "dft", "known_error": "In our tests of r²SCAN on nine mostly stiff crystals without moments, the gap's dE/d ln V was on average 1.0 eV from the measured one and its dE/dP 7 meV per GPa, though a soft crystal's error per GPa can be many times that, and those tests say nothing of a magnet's slopes."}, "notes": ["The remaining notes are on the crystal's structure and ground state.", "In our tests on oxides, the gap in r²SCAN with a U missed measured ones by 0.5 eV on average, and was about as often too wide as too narrow.", "r²SCAN+U can choose the wrong magnetic order, or give one to a crystal that really has none."], "caution": "Some of these results are doubtful; see the notes after them.", "values": {"gap_slope_with_pressure_meV_per_GPa": -18.2, "gap_slope_with_log_volume_eV": 0.72, "least_direct_gap_slope_with_log_volume_eV": 0.59, "log_moment_slope_with_log_volume": 0.02, "hydrostatic_bulk_modulus_GPa": 39.4}, "structure": {"cell": {"a": 5.629, "b": 13.27, "c": 7.485, "beta": 95.21}, "sites": [["Cr", "4a", 0, 0.134, 0], ["H", "4a", 0.0501, 0.3348, 0.5351], ["H", "4a", 0.0862, 0.105, 0.3567], ["H", "4a", 0.1855, 0.3092, 0.7252], ["H", "4a", 0.2341, 0.1977, 0.2927], ["H", "4a", 0.3654, 0.0811, 0.7925], ["H", "4a", 0.3894, 0.0252, 0.9795], ["S", "4a", 0.2386, 0.3832, 0.0808], ["O", "4a", 0.021, 0.4406, 0.1118], ["O", "4a", 0.1684, 0.1321, 0.2563], ["O", "4a", 0.1829, 0.3006, 0.9518], ["O", "4a", 0.1996, 0.309, 0.5949], ["O", "4a", 0.3207, 0.0859, 0.9166], ["O", "4a", 0.3313, 0.3351, 0.2544], ["O", "4a", 0.4207, 0.4507, 0.0158]], "relaxed_in": "r²SCAN+U (U = 1 eV on Cr)", "starting_structure": "a calculated one from the Materials Project"}, "ground_state": {"method": "r²SCAN+U", "program": "dft", "energy_above_hull_meV_per_atom": 62, "band_gap_eV": 2.5, "magnetic_order": "antiferromagnetic"}, "notes_on_the_results": {"notes": ["With 2% less and more volume (steps of 0.02 in ln V), and the shape and atoms relaxed, in the same magnetic order, the pressure changes by +0.83 and −0.75 GPa, which is a bulk modulus of 39.4 GPa. Each 1% of volume changes a by 0.48%, b by 0.37% and c by 0.13%, and the angles too.", "The r²SCAN+U gap changes by −15 meV when squeezed and by +14 meV when stretched, so dE/d ln V is 0.72 eV and dE/dP is −18.2 meV per GPa.", "The least direct gap changes by −12 meV when squeezed and by +12 meV when stretched, so its dE/d ln V is 0.59 eV and its dE/dP is −15.0 meV per GPa.", "The integral of the spin density's size, which is 0.27 μB per atom, changes by −0.05% when squeezed and by +0.05% when stretched, so d ln m/d ln V is 0.02.", "A slope of under 1 eV in the volume is within the method's error, so even its sign is unsure."]}, "run_times": {"this_property": ["r²SCAN+U relaxation in a fixed cell, 7 runs (60 atoms, 80 k-points, spin-polarised): from 2.5 min (2 steps) to 6.0 min (7 steps) on 16 vCPUs (AMD EPYC), summing to 32 min.", "r²SCAN+U single point with band energies, 3 runs (60 atoms, 80 k-points, spin-polarised): from 1.9 min (bands at 29 k-points) to 2.0 min (bands at 30 k-points) on 16 vCPUs (AMD EPYC), summing to 5.9 min.", "Together these used 10 vCPU-hours."]}}